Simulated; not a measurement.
{"subject": "A step of wet etching: the Si–H bond of SiH₂(NH₂)–H, attacked in water by HF, with 3 further water molecules", "context": "The cluster is a free molecule that stands for one site of hydrogen-rich nitride or polysilazane, with no lattice to hold it. The etchant is met in dilute HF. Clusters and etchants are crossed systematically, so this needn't be a workable etch, and one step's rate isn't a film's etch rate.", "cluster_smiles": "N[SiH2:1][H:2]", "etchant_smiles": "[FH:3]", "numbered_atoms": "1 is the centre, 2 leaves it, and 3 or an atom like it attacks. Protons on N, O, S and halogens are free to move, so the names are of the starting forms.", "total_charge": 0, "method": {"search": "A learned potential (OrbMol-v2), with a correction for the solvent that we fitted to DFT, searched at random for the complexes, intermediates and saddles, with protons passing directly or by way of the other molecules. It kept only paths on which the named etchant breaks the named bond, though a water may bind the centre too, and which leave the cluster's other bonds whole. So an attack by another of the molecules, on another bond or on a capping group may be faster. Most of that search ran on a quicker network that we taught to copy the potential, which then refined the lowest. All structures are closed shells, so no path by way of radicals, or of the solid's own electrons and holes, was searched.", "structures_and_vibrations": "B3LYP-D4 in PySCF, in a C-PCM continuum of water with SMD's radii (but at least 2 Å for metals), then converged the lowest candidates, followed each saddle downhill to both its ends by relaxations in short steps, and gave the vibrations, by differences of its forces. Its basis is def2-SVP on H to F, and def2-TZVP on heavier atoms without the main groups' f functions, with diffuse functions on N, chalcogens and halogens. Every structure, vibration and energy here is from DFT or beyond. ", "energies": "Final energies are single points by PySCF, in the def2-TZVPD basis with density fitting, in SMD's continuum of water at 25 °C, with SMD18's radii for Br and I and at least 2 Å for each metal. Elements past Kr have def2's scalar-relativistic core potentials, and there is no other relativity, no spin–orbit coupling and no counterpoise correction. The second continuum is C-PCM, with 1.2 times the van der Waals radii (1.32 Å for H, and at least 2.4 Å for metals) and no surface tensions. The values in a vacuum are on the same structures. There most ions with two or more negative charges don't bind their last electrons, which only the basis holds in. CCSD(T) is a composite estimate of its basis limit in a vacuum, with ωB97M-V's solvation energy added: Hartree–Fock in quadruple zeta, MP2's correlation extrapolated from triple and quadruple zeta (both by PySCF), and Psi4's DLPNO-CCSD(T) less its local MP2 in triple zeta, with its normal cut-offs, but for a tight one on pairs and looser ones on triples. The bases are jun-cc-pV(n+d)Z for H, B to F and Al to Cl, cc-pwCVnZ for the d block, and aug-cc-pwCVnZ less its highest diffuse shell for the heavier p block, with core potentials from Cu on. The d block's outer cores and the heavier p block's d shells are correlated, and other cores are frozen. On 14 small reactions of ours, the local approximation was 0.014 eV (0.6% of their mean size) from canonical CCSD(T) on average, and at most 0.04 eV (3%), and bound every complex a little too weakly.", "charges_and_bond_orders": "Charges, Wiberg's bond orders (both in intrinsic atomic orbitals) and frontier levels are ωB97M-V's in SMD. Atoms are numbered by their lines in that point's own structure, and angles are in degrees.", "free_energies": "A free energy adds to each method's energy the zero-point and thermal terms of a rigid rotor and harmonic oscillator, with Grimme's free-rotor entropy for soft modes, at 1 mol/L. Each state is the lowest arrangement that was found for it, with no symmetry number or entropy of conformers, so values are for one bond. Changes of conformer and of hydrogen bonds, the moves of protons away from an intermediate's centre or within the reactants' and products' complexes, and a metal's uptake of water are all taken to be fast.", "barriers_and_rates": "The barrier is the largest rise in free energy along the path, from the separate reactants, their complex, or any intermediate that is reached before that rise's top. B3LYP-D4, with estimated thermal terms, judges which minima off the path are so reached. But where such a minimum seemed deep enough to raise the barrier, and its way in lay within about 30 kJ/mol of that top, ωB97M-V at 25 °C settles it for all methods. Every method's barrier is along the path that is lowest by ωB97M-V, which needn't be its own lowest. Rates are Eyring's, with no tunnelling or recrossing. The continuum is that of pure water at 25 °C at every temperature, which is a rough stand-in for a hot or concentrated bath, and its own entropy is counted in the energy. Bringing molecules together costs a gas's entropy here, so a barrier from the separate reactants probably grows too fast with temperature, by roughly 15 kJ/mol in 100 K, and these rates give no reliable activation energy."}, "known_errors": "These calculations missed their check against measurements, in every method. On 31 measured rates of molecules in water, ωB97M-V's barriers are 13 kJ/mol (17%) off on average, which is over a hundredfold in rate. It orders 49 of 53 clearly different pairs of molecules' rates rightly, but its differences are about as far off as the measured ones are large. Against 19 etch rates of Si, Ge and their compounds, each taken as one site's barrier, it's 27 kJ/mol (30%) off, and orders only 16 of 21 clear pairs rightly, so it doesn't predict selectivities. Its 22 activation energies are 30 kJ/mol (51%) too low on average. No molecule tested an oxidation, fluoride's attack on Si, or any bond of Si or Ge but Si–O, and nothing tested HfO₂, ZrO₂, a low-k film or any III–V compound but AlN. For Si–Si and Si–H bonds, ωB97M-V's barriers are 4 kJ/mol (5%) off on average against five etch rates of silicon, in baths with no oxidant. In our own tests, three new searches in place of the one, with an earlier and less thorough way of following them up, moved 102 barriers by 4 kJ/mol (6%) on average, 13 of them by over 10, and by at most 26. Converging and vibrating the structures again in a triple-zeta basis on every atom moved 21 smaller cases' barriers by 1.2 kJ/mol (1.4%) on average, and by at most 4. The forces leave out the grid's response. Adding it, on a finer grid, moved 34 structures' free energies by 0.3 kJ/mol on average (0.4% of a typical barrier), and by at most 3.", "separate_reactants": {"about": "The zero of every level is the cluster alone at 1 mol/L, and the etchant together with its waters at 1 mol/L, each in the continuum.", "cluster": {"centre": "Si2", "centre's_charge": 0.96, "centre's_neighbours": [{"atoms": "Si2–H5", "group": "H, which leaves", "length_ang": 1.484, "bond_order": 0.93, "charge": -0.17}, {"atoms": "Si2–N1", "group": "NH₂", "length_ang": 1.726, "bond_order": 0.86, "charge": -1.05, "hydrogen_bonds_accepted": 0, "angle_from_the_leaving_atom": 108}, {"atoms": "Si2–H6", "group": "H", "length_ang": 1.485, "bond_order": 0.93, "charge": -0.17, "angle_from_the_leaving_atom": 110}, {"atoms": "Si2–H7", "group": "H", "length_ang": 1.493, "bond_order": 0.88, "charge": -0.2, "angle_from_the_leaving_atom": 107}], "highest_filled_eV": -9.718, "lowest_empty_eV": 1.285}, "etchant_with_its_waters": {"molecules": "HF + 3 H₂O", "highest_filled_eV": -11.694}}, "mechanism": "associative: the centre takes a new group, and the bond breaks afterwards", "lowest_path_found": [{"point": "the reactants' complex", "molecules": "SiH₆N⁺ + F⁻ + 3 H₂O", "free_energy_at_25_C_kJ_per_mol": {"ωB97M-V": 10.6, "PBE0-D3(BJ)": 6.0, "r²SCAN-D4": 6.4, "LC-ωPBE-D3(BJ)": 5.9, "CCSD(T)": 12.5, "ωB97M-V in C-PCM": 16.9}, "energy_without_thermal_terms_by_ωB97M-V_kJ_per_mol": -35.6, "centre": "Si2", "centre's_charge": 0.95, "centre's_neighbours": [{"atoms": "Si2–H3", "group": "H, which leaves", "length_ang": 1.474, "bond_order": 0.95, "charge": -0.13}, {"atoms": "Si2–N1", "group": "NH₃", "length_ang": 1.816, "bond_order": 0.68, "charge": -0.82, "hydrogen_bonds_accepted": 0, "angle_from_the_leaving_atom": 106}, {"atoms": "Si2–H10", "group": "H", "length_ang": 1.475, "bond_order": 0.95, "charge": -0.13, "angle_from_the_leaving_atom": 113}, {"atoms": "Si2–H11", "group": "H", "length_ang": 1.476, "bond_order": 0.95, "charge": -0.13, "angle_from_the_leaving_atom": 112}]}, {"point": "saddle 1", "what": "Between the two ends of its descents, Si2–F4 forms.", "unstable_mode_per_cm": "86i", "that_mode_mostly_changes": ["Si2–F4"], "free_energy_at_25_C_kJ_per_mol": {"ωB97M-V": 23.1, "PBE0-D3(BJ)": 24.5, "r²SCAN-D4": 21.5, "LC-ωPBE-D3(BJ)": 21.8, "CCSD(T)": 27.4, "ωB97M-V in C-PCM": 30.3}, "energy_without_thermal_terms_by_ωB97M-V_kJ_per_mol": -31.0, "centre": "Si2", "centre's_charge": 0.95, "centre's_neighbours": [{"atoms": "Si2–H3", "group": "H, which leaves", "length_ang": 1.469, "bond_order": 0.95, "charge": -0.14}, {"atoms": "Si2–N1", "group": "NH₃", "length_ang": 1.838, "bond_order": 0.64, "charge": -0.78, "hydrogen_bonds_accepted": 0, "angle_from_the_leaving_atom": 111}, {"atoms": "Si2–F4", "group": "F", "length_ang": 2.499, "bond_order": 0.1, "charge": -0.71, "hydrogen_bonds_accepted": 2, "angle_from_the_leaving_atom": 77}, {"atoms": "Si2–H10", "group": "H", "length_ang": 1.488, "bond_order": 0.9, "charge": -0.18, "angle_from_the_leaving_atom": 108}, {"atoms": "Si2–H11", "group": "H", "length_ang": 1.468, "bond_order": 0.95, "charge": -0.14, "angle_from_the_leaving_atom": 118}]}, {"point": "intermediate 1", "what": "an adduct", "molecules": "SiH₆NF + 3 H₂O", "free_energy_at_25_C_kJ_per_mol": {"ωB97M-V": -47.8, "PBE0-D3(BJ)": -44.1, "r²SCAN-D4": -45.6, "LC-ωPBE-D3(BJ)": -46.8, "CCSD(T)": -46.8, "ωB97M-V in C-PCM": -48.3}, "energy_without_thermal_terms_by_ωB97M-V_kJ_per_mol": -103.2, "centre": "Si2", "centre's_charge": 1.01, "centre's_neighbours": [{"atoms": "Si2–H3", "group": "H, which leaves", "length_ang": 1.482, "bond_order": 0.91, "charge": -0.19}, {"atoms": "Si2–N1", "group": "NH₃", "length_ang": 2.028, "bond_order": 0.43, "charge": -0.77, "hydrogen_bonds_accepted": 0, "angle_from_the_leaving_atom": 89}, {"atoms": "Si2–F4", "group": "F", "length_ang": 1.766, "bond_order": 0.42, "charge": -0.65, "hydrogen_bonds_accepted": 1, "angle_from_the_leaving_atom": 93}, {"atoms": "Si2–H10", "group": "H", "length_ang": 1.482, "bond_order": 0.9, "charge": -0.2, "angle_from_the_leaving_atom": 120}, {"atoms": "Si2–H11", "group": "H", "length_ang": 1.482, "bond_order": 0.9, "charge": -0.2, "angle_from_the_leaving_atom": 120}]}, {"point": "saddle 2", "what": "Between the two ends of its descents, Si2–O5 forms.", "unstable_mode_per_cm": "43i", "that_mode_mostly_changes": ["Si2–O5"], "free_energy_at_25_C_kJ_per_mol": {"ωB97M-V": 0.2, "PBE0-D3(BJ)": 8.3, "r²SCAN-D4": 1.3, "LC-ωPBE-D3(BJ)": 5.0, "CCSD(T)": 2.7, "ωB97M-V in C-PCM": 2.7}, "energy_without_thermal_terms_by_ωB97M-V_kJ_per_mol": -53.6, "centre": "Si2", "centre's_charge": 1.02, "centre's_neighbours": [{"atoms": "Si2–H3", "group": "H, which leaves", "length_ang": 1.512, "bond_order": 0.86, "charge": -0.23}, {"atoms": "Si2–N1", "group": "NH₃", "length_ang": 1.984, "bond_order": 0.45, "charge": -0.76, "hydrogen_bonds_accepted": 0, "angle_from_the_leaving_atom": 157}, {"atoms": "Si2–F4", "group": "F", "length_ang": 1.732, "bond_order": 0.45, "charge": -0.63, "hydrogen_bonds_accepted": 1, "angle_from_the_leaving_atom": 88}, {"atoms": "Si2–O5", "group": "OH₂", "length_ang": 2.951, "bond_order": 0.06, "charge": -0.82, "hydrogen_bonds_accepted": 0, "angle_from_the_leaving_atom": 85}, {"atoms": "Si2–H10", "group": "H", "length_ang": 1.508, "bond_order": 0.84, "charge": -0.24, "angle_from_the_leaving_atom": 95}, {"atoms": "Si2–H11", "group": "H", "length_ang": 1.488, "bond_order": 0.9, "charge": -0.2, "angle_from_the_leaving_atom": 106}], "other_imaginary_modes_counted_as_real_per_cm": ["63i"]}, {"point": "intermediate 2", "what": "an adduct", "molecules": "SiH₈NOF + 2 H₂O", "free_energy_at_25_C_kJ_per_mol": {"ωB97M-V": -3.0, "PBE0-D3(BJ)": 4.3, "r²SCAN-D4": -4.2, "LC-ωPBE-D3(BJ)": 2.1, "CCSD(T)": 1.1, "ωB97M-V in C-PCM": -2.1}, "energy_without_thermal_terms_by_ωB97M-V_kJ_per_mol": -64.7, "centre": "Si2", "centre's_charge": 1.01, "centre's_neighbours": [{"atoms": "Si2–H3", "group": "H, which leaves", "length_ang": 1.51, "bond_order": 0.84, "charge": -0.25}, {"atoms": "Si2–N1", "group": "NH₃", "length_ang": 1.997, "bond_order": 0.43, "charge": -0.76, "hydrogen_bonds_accepted": 0, "angle_from_the_leaving_atom": 164}, {"atoms": "Si2–F4", "group": "F", "length_ang": 1.742, "bond_order": 0.43, "charge": -0.63, "hydrogen_bonds_accepted": 1, "angle_from_the_leaving_atom": 90}, {"atoms": "Si2–O7", "group": "OH₂", "length_ang": 2.341, "bond_order": 0.18, "charge": -0.75, "hydrogen_bonds_accepted": 0, "angle_from_the_leaving_atom": 85}, {"atoms": "Si2–H10", "group": "H", "length_ang": 1.503, "bond_order": 0.86, "charge": -0.24, "angle_from_the_leaving_atom": 102}, {"atoms": "Si2–H11", "group": "H", "length_ang": 1.511, "bond_order": 0.83, "charge": -0.26, "angle_from_the_leaving_atom": 96}]}, {"point": "saddle 3", "what": "Between the two ends of its descents, Si2–H3 breaks, H12 moves from O6 to O5, H15 moves from O7 to O6 and H16 moves from O5 to H3.", "unstable_mode_per_cm": "320i", "that_mode_mostly_changes": ["H3–H16", "O5–H16"], "free_energy_at_25_C_kJ_per_mol": {"ωB97M-V": 55.0, "PBE0-D3(BJ)": 47.8, "r²SCAN-D4": 33.1, "LC-ωPBE-D3(BJ)": 53.2, "CCSD(T)": 66.7, "ωB97M-V in C-PCM": 60.5}, "energy_without_thermal_terms_by_ωB97M-V_kJ_per_mol": -4.3, "centre": "Si2", "centre's_charge": 1.19, "centre's_neighbours": [{"atoms": "Si2–H3", "group": "H, which leaves", "length_ang": 1.652, "bond_order": 0.51, "charge": -0.31}, {"atoms": "Si2–N1", "group": "NH₃", "length_ang": 2.056, "bond_order": 0.4, "charge": -0.76, "hydrogen_bonds_accepted": 0, "angle_from_the_leaving_atom": 82}, {"atoms": "Si2–F4", "group": "F", "length_ang": 1.743, "bond_order": 0.43, "charge": -0.69, "hydrogen_bonds_accepted": 0, "angle_from_the_leaving_atom": 170}, {"atoms": "Si2–O7", "group": "OH", "length_ang": 1.786, "bond_order": 0.54, "charge": -0.89, "hydrogen_bonds_accepted": 1, "angle_from_the_leaving_atom": 94}, {"atoms": "Si2–H10", "group": "H", "length_ang": 1.515, "bond_order": 0.76, "charge": -0.29, "angle_from_the_leaving_atom": 87}, {"atoms": "Si2–H11", "group": "H", "length_ang": 1.511, "bond_order": 0.76, "charge": -0.29, "angle_from_the_leaving_atom": 90}], "other_changing_bonds": [{"atoms": "H3–H16", "length_ang": 1.142, "bond_order": 0.24}, {"atoms": "O5–H12", "length_ang": 1.056, "bond_order": 0.6}, {"atoms": "O5–H16", "length_ang": 1.107, "bond_order": 0.55}, {"atoms": "O6–H12", "length_ang": 1.461, "bond_order": 0.23}]}, {"point": "the products' complex", "molecules": "SiH₆NOF + H₂ + 2 H₂O", "free_energy_at_25_C_kJ_per_mol": {"ωB97M-V": -127.3, "PBE0-D3(BJ)": -114.1, "r²SCAN-D4": -129.8, "LC-ωPBE-D3(BJ)": -121.8, "CCSD(T)": -127.7, "ωB97M-V in C-PCM": -128.4}, "energy_without_thermal_terms_by_ωB97M-V_kJ_per_mol": -164.2, "centre": "Si2", "centre's_charge": 1.38, "centre's_neighbours": [{"atoms": "Si2–H3", "group": "H₂, which leaves", "length_ang": 3.549, "bond_order": 0, "charge": -0.01}, {"atoms": "Si2–N1", "group": "NH₃", "length_ang": 2.026, "bond_order": 0.41, "charge": -0.77, "hydrogen_bonds_accepted": 0}, {"atoms": "Si2–F4", "group": "F", "length_ang": 1.743, "bond_order": 0.46, "charge": -0.63, "hydrogen_bonds_accepted": 1}, {"atoms": "Si2–O5", "group": "OH", "length_ang": 1.662, "bond_order": 0.74, "charge": -0.94, "hydrogen_bonds_accepted": 0}, {"atoms": "Si2–H10", "group": "H", "length_ang": 1.482, "bond_order": 0.85, "charge": -0.24}, {"atoms": "Si2–H11", "group": "H", "length_ang": 1.483, "bond_order": 0.85, "charge": -0.23}]}], "another_path": {"mechanism": "associative: the centre takes a new group, and the bond breaks afterwards", "points": ["the reactants' complex", "saddle 1", "intermediate 1", {"point": "saddle 4", "what": "Between the two ends of its descents, Si2–O7 forms, Si2–H3 breaks, H12 moves from O6 to O5, H13 moves from O7 to O6 and H16 moves from O5 to H3.", "unstable_mode_per_cm": "853i", "that_mode_mostly_changes": ["H3–H16", "O5–H16"], "free_energy_at_25_C_kJ_per_mol": {"ωB97M-V": 62.5, "PBE0-D3(BJ)": 55.4, "r²SCAN-D4": 38.3, "LC-ωPBE-D3(BJ)": 61.4, "CCSD(T)": 73.3, "ωB97M-V in C-PCM": 67.8}, "energy_without_thermal_terms_by_ωB97M-V_kJ_per_mol": 3.6, "centre": "Si2", "centre's_charge": 1.21, "centre's_neighbours": [{"atoms": "Si2–H3", "group": "H, which leaves", "length_ang": 1.655, "bond_order": 0.42, "charge": -0.29}, {"atoms": "Si2–N1", "group": "NH₃", "length_ang": 2.033, "bond_order": 0.41, "charge": -0.76, "hydrogen_bonds_accepted": 0, "angle_from_the_leaving_atom": 84}, {"atoms": "Si2–F4", "group": "F", "length_ang": 1.727, "bond_order": 0.46, "charge": -0.68, "hydrogen_bonds_accepted": 0, "angle_from_the_leaving_atom": 91}, {"atoms": "Si2–O7", "group": "OH", "length_ang": 1.788, "bond_order": 0.52, "charge": -0.9, "hydrogen_bonds_accepted": 1, "angle_from_the_leaving_atom": 84}, {"atoms": "Si2–H10", "group": "H", "length_ang": 1.521, "bond_order": 0.78, "charge": -0.29, "angle_from_the_leaving_atom": 173}, {"atoms": "Si2–H11", "group": "H", "length_ang": 1.523, "bond_order": 0.8, "charge": -0.28, "angle_from_the_leaving_atom": 85}], "other_changing_bonds": [{"atoms": "H3–H16", "length_ang": 1.044, "bond_order": 0.32}, {"atoms": "O5–H12", "length_ang": 1.034, "bond_order": 0.64}, {"atoms": "O5–H16", "length_ang": 1.175, "bond_order": 0.47}, {"atoms": "O6–H12", "length_ang": 1.527, "bond_order": 0.19}]}, "the products' complex"]}, "a_third_path": {"mechanism": "associative: the centre takes a new group, and the bond breaks afterwards", "points": ["the reactants' complex", "saddle 1", "intermediate 1", {"point": "saddle 5", "what": "Between the two ends of its descents, H8 moves from N1 to O5 and H12 moves from O5 to O6.", "unstable_mode_per_cm": "672i", "that_mode_mostly_changes": ["O5–H12", "O6–H12"], "free_energy_at_25_C_kJ_per_mol": {"ωB97M-V": 63.1, "PBE0-D3(BJ)": 52.9, "r²SCAN-D4": 46.5, "LC-ωPBE-D3(BJ)": 59.8, "CCSD(T)": 72.5, "ωB97M-V in C-PCM": 69.7}, "energy_without_thermal_terms_by_ωB97M-V_kJ_per_mol": 18.2, "note": "By ωB97M-V, with the thermal terms, it lies under a neighbouring minimum, and so is no barrier from that side.", "centre": "Si2", "centre's_charge": 1.08, "centre's_neighbours": [{"atoms": "Si2–H3", "group": "H, which leaves", "length_ang": 1.596, "bond_order": 0.69, "charge": -0.33}, {"atoms": "Si2–N1", "group": "NH₂", "length_ang": 1.792, "bond_order": 0.71, "charge": -0.97, "hydrogen_bonds_accepted": 1, "angle_from_the_leaving_atom": 89}, {"atoms": "Si2–F4", "group": "F", "length_ang": 1.774, "bond_order": 0.39, "charge": -0.71, "hydrogen_bonds_accepted": 0, "angle_from_the_leaving_atom": 179}, {"atoms": "Si2–H10", "group": "H", "length_ang": 1.497, "bond_order": 0.87, "charge": -0.23, "angle_from_the_leaving_atom": 91}, {"atoms": "Si2–H11", "group": "H", "length_ang": 1.497, "bond_order": 0.86, "charge": -0.23, "angle_from_the_leaving_atom": 91}], "other_changing_bonds": [{"atoms": "N1–H8", "length_ang": 1.585, "bond_order": 0.22}, {"atoms": "O5–H8", "length_ang": 1.055, "bond_order": 0.62}, {"atoms": "O5–H12", "length_ang": 1.251, "bond_order": 0.39}, {"atoms": "O6–H12", "length_ang": 1.177, "bond_order": 0.45}]}, {"point": "intermediate 3", "what": "an adduct", "molecules": "SiH₅NF⁻ + H₃O⁺ + 2 H₂O", "free_energy_at_25_C_kJ_per_mol": {"ωB97M-V": 69.2, "PBE0-D3(BJ)": 61.2, "r²SCAN-D4": 55.6, "LC-ωPBE-D3(BJ)": 68.1, "CCSD(T)": 77.2, "ωB97M-V in C-PCM": 77.5}, "energy_without_thermal_terms_by_ωB97M-V_kJ_per_mol": 14.5, "centre": "Si2", "centre's_charge": 1.11, "centre's_neighbours": [{"atoms": "Si2–H3", "group": "H, which leaves", "length_ang": 1.616, "bond_order": 0.64, "charge": -0.33}, {"atoms": "Si2–N1", "group": "NH₂", "length_ang": 1.775, "bond_order": 0.74, "charge": -0.99, "hydrogen_bonds_accepted": 1, "angle_from_the_leaving_atom": 89}, {"atoms": "Si2–F4", "group": "F", "length_ang": 1.764, "bond_order": 0.4, "charge": -0.7, "hydrogen_bonds_accepted": 0, "angle_from_the_leaving_atom": 179}, {"atoms": "Si2–H10", "group": "H", "length_ang": 1.496, "bond_order": 0.87, "charge": -0.24, "angle_from_the_leaving_atom": 90}, {"atoms": "Si2–H11", "group": "H", "length_ang": 1.497, "bond_order": 0.86, "charge": -0.23, "angle_from_the_leaving_atom": 90}], "imaginary_modes_counted_as_real_per_cm": ["35i"]}, {"point": "saddle 6", "what": "Between the two ends of its descents, Si2–H3 breaks and H14 moves from O5 to H3.", "unstable_mode_per_cm": "1000i", "that_mode_mostly_changes": ["H3–H14", "O5–H14"], "free_energy_at_25_C_kJ_per_mol": {"ωB97M-V": 66.4, "PBE0-D3(BJ)": 56.8, "r²SCAN-D4": 47.0, "LC-ωPBE-D3(BJ)": 65.7, "CCSD(T)": 73.9, "ωB97M-V in C-PCM": 70.2}, "energy_without_thermal_terms_by_ωB97M-V_kJ_per_mol": 20.7, "note": "By ωB97M-V, with the thermal terms, it lies under a neighbouring minimum, and so is no barrier from that side.", "centre": "Si2", "centre's_charge": 1.2, "centre's_neighbours": [{"atoms": "Si2–H3", "group": "H, which leaves", "length_ang": 1.728, "bond_order": 0.43, "charge": -0.28}, {"atoms": "Si2–N1", "group": "NH₂", "length_ang": 1.758, "bond_order": 0.77, "charge": -1.01, "hydrogen_bonds_accepted": 1, "angle_from_the_leaving_atom": 87}, {"atoms": "Si2–F4", "group": "F", "length_ang": 1.719, "bond_order": 0.45, "charge": -0.67, "hydrogen_bonds_accepted": 0, "angle_from_the_leaving_atom": 179}, {"atoms": "Si2–H10", "group": "H", "length_ang": 1.488, "bond_order": 0.85, "charge": -0.22, "angle_from_the_leaving_atom": 85}, {"atoms": "Si2–H11", "group": "H", "length_ang": 1.485, "bond_order": 0.87, "charge": -0.23, "angle_from_the_leaving_atom": 87}], "other_changing_bonds": [{"atoms": "H3–H14", "length_ang": 1.052, "bond_order": 0.34}, {"atoms": "O5–H14", "length_ang": 1.183, "bond_order": 0.46}]}, "the products' complex"]}, "net_reaction": {"about": "That bond's reaction with the neutral reagent, between separate molecules in the continuum with no explicit water, each at 1 mol/L but for water, which is pure. Against eight measured equilibria, ωB97M-V's net reactions are 28 kJ/mol (109%) too favourable for the four in which HF replaces a borate's OH, and 6 (47%) off on average for the rest. Against the NBS tables (Wagman et al., J. Phys. Chem. Ref. Data 11, Suppl. 2, 1982), ωB97M-V in SMD hydrates a lone HF 14 kJ/mol (43%) too weakly, and a water 4 kJ/mol (16%) too strongly, which by itself makes the side with HF too high.", "smiles": "F + N[SiH3] >> N[SiH2]F + [H][H]", "free_energy_at_25_C_kJ_per_mol": {"ωB97M-V": -121.5, "PBE0-D3(BJ)": -112.2, "r²SCAN-D4": -127.0, "LC-ωPBE-D3(BJ)": -116.5, "CCSD(T)": -120.0, "ωB97M-V in C-PCM": -125.6}, "energy_without_thermal_terms_by_ωB97M-V_kJ_per_mol": -119.0}, "other_saddles_or_held_points": {"about": "These are the structures' own B3LYP-D4 energies, with no thermal terms, above the reactants' complex. None is on the paths above.", "list": [{"between": ["the reactants' complex", "an adduct"], "is_a_saddle": false, "energy_kJ_per_mol": 14.0, "changing_bonds_ang": ["Si–O 3.37"]}, {"between": ["intermediate 2", "an adduct"], "is_a_saddle": true, "energy_kJ_per_mol": 21.4, "changing_bonds_ang": ["Si–F 2.21"]}, {"between": ["intermediate 1", "an adduct"], "is_a_saddle": true, "energy_kJ_per_mol": 53.7, "changing_bonds_ang": ["Si–F 1.99", "F–H 1.33", "O–H 1.58", "O–H 1.06", "O–H 1.07", "O–H 1.44"]}, {"between": ["the products' complex", "an adduct"], "is_a_saddle": true, "energy_kJ_per_mol": 74.2, "changing_bonds_ang": ["Si–H 1.64", "H–H 1.08", "O–H 1.14"]}]}, "starts_in_the_search": 8994, "series": ["Si–H, with H or NH₂ on the centre, in which what changes is the number of NH₂ groups on the centre", "SiH₂(NH₂)–H with each etchant"], "structures_ang": {"the separate cluster": ["N -0.446 -0.321 -0.923", "Si 0.387 0.194 0.498", "H -0.854 -1.256 -0.936", "H -1.079 0.334 -1.383", "H 1.390 -0.844 0.846", "H 1.064 1.480 0.193", "H -0.462 0.414 1.705"], "the reactants' complex": ["N -0.666 -1.107 -0.214", "Si -0.584 -0.705 -1.983", "H 0.551 0.225 -2.124", "F -0.890 1.061 1.190", "O 1.557 0.782 2.023", "O 1.858 -1.706 0.925", "O -1.140 2.872 -0.681", "H -1.399 -1.791 0.014", "H -0.840 -0.226 0.383", "H -1.876 -0.086 -2.335", "H -0.360 -1.974 -2.702", "H 0.606 0.939 1.758", "H 1.860 -0.813 1.356", "H 1.560 0.798 2.992", "H 2.591 -1.685 0.292", "H 0.245 -1.490 0.142", "H -1.064 2.194 0.042", "H -2.009 2.713 -1.078"], "saddle 1": ["N 0.714 1.280 -0.989", "Si 1.054 1.187 0.815", "H 0.169 2.094 1.557", "F -1.219 0.224 0.427", "O -0.742 -2.082 -0.605", "O 1.368 -1.214 -2.081", "O -2.253 0.189 2.803", "H 1.134 2.095 -1.452", "H -0.304 1.294 -1.138", "H 2.426 1.762 0.851", "H 1.154 -0.209 1.260", "H -0.986 -1.197 -0.197", "H 0.625 -1.641 -1.578", "H -1.513 -2.345 -1.129", "H 2.179 -1.601 -1.717", "H 1.064 0.413 -1.478", "H -2.995 -0.432 2.775", "H -1.877 0.184 1.878"], "intermediate 1": ["N 0.476 0.444 -2.286", "Si 1.531 0.030 -0.603", "H 2.778 0.112 -1.399", "F 2.403 -0.331 0.890", "O -2.218 0.305 -1.077", "O -1.800 0.022 1.644", "O 0.592 -0.593 2.896", "H -0.529 0.456 -2.044", "H 0.709 1.356 -2.692", "H 0.787 -1.249 -0.542", "H 0.949 1.265 -0.027", "H -2.450 -0.592 2.019", "H -0.943 -0.226 2.070", "H -2.769 1.098 -1.151", "H 0.600 -1.512 3.205", "H -2.041 0.210 -0.110", "H 0.609 -0.253 -3.025", "H 1.317 -0.543 2.234"], "saddle 2": ["N 1.886 0.303 -1.243", "Si 1.271 0.584 0.623", "H 0.284 0.649 1.766", "F 0.386 1.871 -0.124", "O -0.870 -0.856 -0.809", "O -2.235 1.639 -0.901", "O -1.562 -2.316 1.490", "H 2.721 -0.289 -1.276", "H 2.086 1.161 -1.767", "H 1.563 -0.886 0.793", "H 2.498 1.275 1.105", "H -1.509 -0.116 -0.853", "H -1.084 -1.928 2.240", "H -1.131 -1.376 -0.018", "H -1.356 1.903 -0.560", "H -1.242 -3.231 1.448", "H 1.142 -0.197 -1.744", "H -2.848 1.811 -0.170"], "intermediate 2": ["N -2.283 0.807 0.689", "Si -0.369 1.320 0.438", "H 1.083 1.356 0.027", "F -0.088 -0.189 1.261", "O 1.521 -1.853 -1.578", "O 2.101 -1.756 1.102", "O -0.614 -0.175 -1.347", "H -2.586 0.148 -0.034", "H -2.890 1.630 0.621", "H -0.384 2.211 1.648", "H -0.866 2.271 -0.626", "H 1.354 -1.135 1.251", "H 1.852 -1.855 -0.646", "H 2.236 -1.456 -2.099", "H 2.897 -1.252 1.331", "H 0.174 -0.770 -1.463", "H -2.466 0.364 1.594", "H -0.670 0.335 -2.169"], "saddle 3": ["N -1.772 0.317 1.834", "Si -0.002 0.677 0.853", "H -0.927 0.350 -0.476", "F 0.715 1.021 2.405", "O -0.420 -1.124 -2.096", "O 2.058 -0.825 -1.918", "O 1.499 0.926 -0.082", "H -2.115 -0.637 1.684", "H -2.518 0.956 1.543", "H -0.458 2.115 0.711", "H 0.298 -0.796 0.997", "H 0.636 -1.115 -2.085", "H 1.587 1.833 -0.410", "H -0.714 -2.010 -1.815", "H 1.952 -0.136 -1.179", "H -0.698 -0.417 -1.291", "H -1.654 0.437 2.844", "H 2.532 -1.573 -1.521"], "the products' complex": ["N -2.782 0.142 -1.172", "Si -0.918 -0.612 -0.922", "H 0.309 0.205 2.307", "F 0.665 -1.315 -0.725", "O -0.439 0.949 -0.612", "O 2.151 1.605 0.100", "O 2.870 -0.967 0.806", "H -3.455 -0.597 -1.402", "H -3.131 0.609 -0.329", "H -1.482 -1.438 0.173", "H -1.007 -1.087 -2.323", "H 2.117 2.209 0.858", "H 0.505 1.113 -0.374", "H 2.056 -1.227 0.325", "H 0.159 0.012 3.027", "H 2.697 -1.191 1.733", "H -2.828 0.829 -1.931", "H 2.513 0.761 0.461"], "saddle 4": ["N -1.939 -1.466 0.198", "Si 0.023 -1.088 0.571", "H -0.522 0.437 0.912", "F 1.639 -0.628 0.968", "O 0.410 2.428 0.603", "O 1.391 1.780 -1.648", "O 0.173 -0.473 -1.101", "H -2.557 -0.761 0.612", "H -2.216 -2.371 0.591", "H 0.360 -2.512 0.156", "H -0.310 -1.400 2.024", "H 0.901 2.296 -0.296", "H 0.992 0.862 -1.511", "H 1.090 2.557 1.289", "H 2.353 1.654 -1.652", "H -0.066 1.369 0.787", "H -2.151 -1.493 -0.803", "H 0.429 -1.191 -1.700"], "saddle 5": ["N -1.900 0.963 -0.095", "Si -0.741 1.242 1.243", "H 0.369 1.635 0.165", "F -1.998 0.784 2.409", "O -1.052 -1.112 -1.462", "O 1.190 -0.215 -1.339", "O 2.767 -1.834 0.019", "H -1.498 -0.352 -0.882", "H -2.881 0.918 0.185", "H 0.093 0.094 1.719", "H -0.591 2.566 1.926", "H 0.141 -0.739 -1.434", "H 1.809 -0.811 -0.812", "H -1.143 -1.940 -0.962", "H 0.999 0.577 -0.758", "H -1.818 1.631 -0.864", "H 2.550 -1.822 0.966", "H 3.705 -1.584 -0.022"], "intermediate 3": ["N -1.890 1.006 -0.076", "Si -0.721 1.201 1.246", "H 0.412 1.551 0.148", "F -1.971 0.807 2.428", "O -1.139 -1.197 -1.515", "O 1.176 -0.199 -1.308", "O 2.736 -1.744 0.048", "H -1.542 -0.465 -0.940", "H -2.874 1.023 0.194", "H 0.074 0.015 1.693", "H -0.460 2.507 1.927", "H 0.278 -0.714 -1.453", "H 1.806 -0.801 -0.771", "H -1.251 -2.021 -1.016", "H 0.918 0.582 -0.696", "H -1.757 1.625 -0.876", "H 2.535 -1.680 0.996", "H 3.672 -1.496 -0.028"], "saddle 6": ["N -1.582 1.429 -0.280", "Si -0.267 1.193 -1.422", "H -0.598 -0.499 -1.302", "F 0.053 2.876 -1.566", "O -0.175 -1.618 0.585", "O 2.407 -2.213 0.587", "O -0.734 0.411 2.168", "H 2.590 -3.048 0.126", "H -2.352 0.762 -0.318", "H -0.500 0.992 -2.878", "H 1.087 0.883 -0.895", "H 0.805 -1.846 0.584", "H 2.915 -1.546 0.098", "H -0.388 -1.030 -0.420", "H 0.045 0.877 2.509", "H -1.962 2.376 -0.240", "H -1.023 0.927 1.359", "H -0.321 -0.926 1.306"]}, "run_times": ["search by a learned potential (OrbMol-v2) plus a model of solvation, 2 runs (11 to 18 atoms): 238 to 1,092 s each on 16 vCPUs (AMD EPYC, Intel Xeon).", "convergence of saddles, with the descents to their ends, by B3LYP-D4 in C-PCM water, in PySCF, 11 runs (18 atoms): 161 to 1,584 s each on 4 vCPUs (AMD EPYC, Intel Xeon).", "relaxation of the lowest candidates by B3LYP-D4 in C-PCM water, in PySCF, 11 runs (2 to 18 atoms): 12 to 257 s each on 4 vCPUs (AMD EPYC, Intel Xeon).", "vibrations by B3LYP-D4 in C-PCM water, in PySCF, 12 runs (18 atoms): 118 to 207 s each on 16 vCPUs (AMD EPYC, Intel Xeon).", "def2-TZVPD single points in PySCF, in four functionals in SMD water, and in ωB97M-V also in C-PCM and a vacuum, 18 runs (2 to 18 atoms): 5 to 394 s each on 4 vCPUs (AMD EPYC, Intel Xeon).", "search by a learned potential (OrbMol-v2) plus a model of solvation, 4 runs (2 to 7 atoms): 11 to 27 s each on 4 vCPUs (AMD EPYC).", "vibrations by B3LYP-D4 in C-PCM water, in PySCF, 5 runs (2 to 11 atoms): 4 to 113 s each on 4 vCPUs (AMD EPYC)."]}